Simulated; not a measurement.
{"formula": "La4N2Te3", "space_group": "Pnma", "property": "phonon spectrum", "method": {"name": "harmonic phonons by finite displacements in r²SCAN+rVV10", "program": "The DFT code for the forces and phonopy 4.13 for the interpolation, with our own scripts for the force constants and sums", "known_error": "In our tests of r²SCAN on insulators without moments, the highest optical frequency at Γ, without any longitudinal shift, was typically 1.3% from the measured one (91 crystals) and the entropy at 298 K 1.2% (62), with nine in ten within about 6 and 4%, but one soft polar mode was 30% too low."}, "notes": ["The force constants are from frozen waves at 8 distinct wavevectors, on a superlattice that is at least 14 Å across.", "The LO–TO splitting is from Born charges and ε∞ found by perturbation theory with r²SCAN.", "The sums over the modes are given whether or not the crystal survives to each temperature, and leave out anharmonicity and thermal expansion.", "An instability between the calculated wavevectors could be missed, as could a weak one to a uniform strain.", "The Debye temperature is that of a Debye spectrum with the same mean frequency, and can lie far from the usual one, which rests on the sound waves.", "The dispersion's lines are in the reciprocal axes of the conventional cell, and run from Γ up to the wave that doubles the primitive cell. A point with * is interpolated, which is least sure for the lowest branches, and can make a real mode imaginary. At ζ = 0 the longitudinal modes have their shift for that direction. Only the lowest and the highest modes are listed, and … stands for the rest.", "Wavevectors q are in the reciprocal axes of the conventional cell.", "The values leave out spin–orbit coupling.", "The remaining notes are on the crystal's structure and ground state.", "Without spin–orbit coupling, a narrow gap in r²SCAN+rVV10 of a compound of Sb, Te, Hg or Tl can be too wide as well as too narrow."], "caution": "The crystal's structure or ground state is in some doubt; see the notes after the results.", "values": {"has_imaginary_modes": false, "highest_frequency_cm-1": 555, "optical_frequencies_at_gamma_cm-1": [41, 45, 47, 50, 50, 56, 56, 57, 58, 59, 62, 65, 67, 67, 70, 70, 75, 76, 79, 81, 82, 82, 83, 85, 86, 86, 86, 88, 88, 89, 92, 92, 92, 93, 94, 94, 96, 97, 98, 99, 101, 102, 103, 104, 105, 106, 107, 107, 108, 110, 111, 113, 114, 116, 117, 117, 120, 123, 124, 126, 126, 128, 132, 134, 138, 140, 140, 141, 141, 156, 159, 160, 162, 166, 175, 186, 187, 188, 196, 204, 210, 300, 301, 319, 320, 321, 321, 332, 334, 346, 346, 410, 424, 428, 429, 429, 434, 435, 466, 482, 493, 514, 540, 550, 552], "frequencies_at_zone_boundary_cm-1": {"q = (0, 0, 1/2)": [25, 25, 28, 28, 45, 45, 53, 53, 55, 55, 58, 58, 63, 63, 65, 65, 69, 69, 70, 70, 76, 76, 79, 79, 82, 82, 83, 83, 84, 84, 89, 89, 91, 91, 93, 93, 94, 94, 98, 98, 100, 100, 102, 102, 102, 102, 105, 105, 106, 106, 108, 108, 111, 111, 114, 114, 116, 116, 119, 119, 128, 128, 128, 128, 131, 131, 133, 133, 137, 137, 144, 144, 157, 157, 164, 164, 171, 171, 187, 187, 192, 192, 207, 207, 300, 300, 320, 320, 320, 320, 333, 333, 346, 346, 422, 422, 431, 431, 432, 432, 473, 473, 487, 487, 532, 532, 551, 551], "q = (0, 1/2, 0)": [26, 26, 27, 27, 45, 45, 53, 53, 59, 59, 63, 63, 66, 66, 68, 68, 69, 69, 72, 72, 74, 74, 78, 78, 79, 79, 81, 81, 85, 85, 89, 89, 90, 90, 93, 93, 94, 94, 97, 97, 98, 98, 100, 100, 102, 102, 105, 105, 107, 107, 109, 109, 113, 113, 114, 114, 116, 116, 120, 120, 125, 125, 126, 126, 130, 130, 134, 134, 137, 137, 147, 147, 148, 148, 158, 158, 180, 180, 183, 183, 197, 197, 201, 201, 319, 319, 320, 320, 329, 329, 329, 329, 372, 372, 401, 401, 429, 429, 447, 447, 448, 448, 500, 500, 540, 540, 542, 542], "q = (1/2, 0, 1/2)": [30, 30, 44, 44, 50, 50, 54, 54, 58, 58, 64, 64, 65, 65, 69, 69, 69, 69, 72, 72, 73, 73, 78, 78, 80, 80, 85, 85, 86, 86, 88, 88, 89, 89, 90, 90, 92, 92, 94, 94, 100, 100, 102, 102, 103, 103, 105, 105, 110, 110, 111, 111, 112, 112, 112, 112, 117, 117, 121, 121, 121, 121, 124, 124, 129, 129, 139, 139, 140, 140, 146, 146, 147, 147, 166, 166, 169, 169, 186, 186, 193, 193, 205, 205, 302, 302, 320, 320, 320, 320, 339, 339, 348, 348, 415, 415, 436, 436, 436, 436, 476, 476, 479, 479, 526, 526, 554, 554], "q = (1/2, 0, 0)": [33, 33, 43, 43, 45, 45, 56, 56, 57, 57, 63, 63, 64, 64, 68, 68, 70, 70, 73, 73, 74, 74, 78, 78, 80, 80, 84, 84, 86, 86, 87, 87, 89, 89, 90, 90, 94, 94, 97, 97, 97, 97, 100, 100, 103, 103, 104, 104, 108, 108, 111, 111, 111, 111, 115, 115, 117, 117, 118, 118, 120, 120, 126, 126, 134, 134, 136, 136, 142, 142, 146, 146, 148, 148, 164, 164, 166, 166, 186, 186, 192, 192, 206, 206, 302, 302, 320, 320, 321, 321, 339, 339, 348, 348, 420, 420, 434, 434, 435, 435, 470, 470, 479, 479, 524, 524, 555, 555], "q = (0, 1/2, 1/2)": [36, 36, 36, 36, 38, 38, 45, 45, 64, 64, 64, 64, 66, 66, 67, 67, 72, 72, 74, 74, 75, 75, 77, 77, 81, 81, 82, 82, 84, 84, 84, 84, 90, 90, 90, 90, 92, 92, 93, 93, 100, 100, 103, 103, 103, 103, 106, 106, 108, 108, 109, 109, 110, 110, 112, 112, 117, 117, 118, 118, 123, 123, 124, 124, 133, 133, 136, 136, 140, 140, 143, 143, 150, 150, 157, 157, 178, 178, 186, 186, 197, 197, 201, 201, 319, 319, 320, 320, 328, 328, 329, 329, 374, 374, 395, 395, 433, 433, 444, 444, 449, 449, 497, 497, 538, 538, 544, 544], "q = (1/2, 1/2, 0)": [44, 44, 44, 44, 54, 54, 54, 54, 59, 59, 59, 59, 66, 66, 66, 66, 71, 71, 71, 71, 75, 75, 75, 75, 83, 83, 83, 83, 84, 84, 84, 84, 89, 89, 89, 89, 95, 95, 95, 95, 100, 100, 100, 100, 104, 104, 104, 104, 108, 108, 108, 108, 113, 113, 113, 113, 116, 116, 116, 116, 125, 125, 125, 125, 136, 136, 136, 136, 142, 142, 142, 142, 150, 150, 150, 150, 182, 182, 182, 182, 197, 197, 197, 197, 321, 321, 321, 321, 329, 329, 329, 329, 376, 376, 376, 376, 445, 445, 445, 445, 467, 467, 467, 467, 541, 541, 541, 541], "q = (1/2, 1/2, 1/2)": [45, 45, 45, 45, 55, 55, 55, 55, 60, 60, 60, 60, 65, 65, 65, 65, 74, 74, 74, 74, 77, 77, 77, 77, 80, 80, 80, 80, 84, 84, 84, 84, 88, 88, 88, 88, 96, 96, 96, 96, 98, 98, 98, 98, 104, 104, 104, 104, 108, 108, 108, 108, 115, 115, 115, 115, 117, 117, 117, 117, 124, 124, 124, 124, 136, 136, 136, 136, 142, 142, 142, 142, 149, 149, 149, 149, 182, 182, 182, 182, 197, 197, 197, 197, 321, 321, 321, 321, 329, 329, 329, 329, 376, 376, 376, 376, 440, 440, 440, 440, 473, 473, 473, 473, 541, 541, 541, 541]}, "dispersion_cm-1": {"(ζ, 0, 0)": {"ζ = 0": [0, 0, 0, 41, 45, 47, 50, 50, 56, 56, 57, 58, 59, 63, 65, 67, 67, 70, "…", 497, 514, 542, 550, 552], "ζ = 1/4*": [19, 22, 40, 41, 42, 49, 50, 55, 55, 57, 59, 60, 62, 63, 64, "…", 490, 516, 535, 552, 554], "ζ = 1/2": [33, 33, 43, 43, 45, 45, 57, 57, 57, 57, 63, 63, 64, 64, 68, 68, 70, 70, 73, 73, 74, 74, 78, 78, 80, 80, 84, 84, 86, 86, "…", 435, 435, 470, 470, 479, 479, 524, 524, 555, 555]}, "(0, ζ, 0)": {"ζ = 0": [0, 0, 0, 41, 47, 49, 50, 50, 56, 56, 57, 58, 59, 62, 65, 67, 68, 70, "…", 493, 514, 540, 550, 552], "ζ = 1/4*": [13, 13, 26, 40, 41, 46, 51, 51, 54, 59, 61, 62, 62, 62, 68, "…", 499, 526, 539, 547, 549], "ζ = 1/2": [26, 26, 27, 27, 45, 45, 53, 53, 59, 59, 63, 63, 66, 66, 67, 67, 69, 69, 72, 72, 74, 74, 78, 78, 79, 79, 81, 81, 85, 85, "…", 447, 447, 448, 448, 500, 500, 540, 540, 542, 542]}, "(0, 0, ζ)": {"ζ = 0": [0, 0, 0, 41, 45, 47, 50, 50, 56, 56, 57, 58, 59, 62, 65, 67, 67, "…", 493, 523, 540, 550, 552], "ζ = 1/4*": [13, 14, 27, 36, 41, 45, 46, 54, 56, 56, 59, 59, 61, 63, 65, "…", 491, 526, 538, 550, 552], "ζ = 1/2": [25, 25, 28, 28, 45, 45, 53, 53, 55, 55, 59, 59, 63, 63, 65, 65, 69, 69, 70, 70, 76, 76, 79, 79, 82, 82, 83, 83, 84, 84, "…", 432, 432, 473, 473, 487, 487, 532, 532, 551, 551]}}, "density_of_states": {"bin_width_cm-1": 40, "percent_of_modes": [3, 20, 32, 15, 6, 2, 0, 2, 7, 1, 4, 3, 2, 4]}, "mean_frequency_cm-1": 173, "mean_frequency_by_element_cm-1": {"La": 119, "N": 402, "Te": 92}, "debye_temperature_of_the_mean_frequency_K": 331, "widest_gap_cm-1": 90, "branch_groups": [{"branches": 84, "range_cm-1": [0, 210], "kinetic_energy_percent": {"La": 56, "Te": 43}}, {"branches": 20, "range_cm-1": [300, 501], "kinetic_energy_percent": {"N": 96}}, {"branches": 4, "range_cm-1": [514, 555], "kinetic_energy_percent": {"N": 99}}], "zero_point_energy_meV_per_atom": 32.1, "vibrational_free_energy_meV_per_atom": {"50 K": 31, "100 K": 26, "200 K": 2, "298 K": -31, "600 K": -177, "1000 K": -428}, "vibrational_entropy_J_per_K_mol_atoms": {"50 K": 5.8, "100 K": 15.2, "200 K": 28.4, "298 K": 37.3, "600 K": 53.9, "1000 K": 66.5}, "isochoric_heat_capacity_J_per_K_mol_atoms": {"50 K": 10.1, "100 K": 16.6, "200 K": 21.2, "298 K": 23.0, "600 K": 24.4, "1000 K": 24.7}, "isochoric_specific_heat_at_298_K_J_per_g_K": 0.214, "mean_on_site_force_constant_N_per_m": {"La": 144, "N": 142, "Te": 71}, "rms_displacement_along_one_axis_at_298_K_Å": {"La": 0.091, "N": 0.095, "Te": 0.103}, "rms_displacement_along_one_axis_at_0_K_Å": {"La": 0.036, "N": 0.059, "Te": 0.041}, "rms_displacement_by_axis_at_298_K_Å": {"La": {"a": 0.091, "b": 0.091, "c": 0.09}, "N": {"a": 0.099, "b": 0.088, "c": 0.099}, "Te": {"a": 0.1, "b": 0.11, "c": 0.098}}}, "structure": {"cell": {"a": 7.476, "b": 11.813, "c": 11.641}, "sites": [["La", "4c", 0.0885, 0.25, 0.1589], ["La", "4c", 0.2217, 0.25, 0.5297], ["La", "8d", 0.1479, 0.0508, 0.8906], ["N", "8d", 0.0553, 0.6218, 0.9664], ["Te", "4c", 0.4185, 0.25, 0.7701], ["Te", "8d", 0.0684, 0.5769, 0.6359]], "relaxed_in": "r²SCAN+rVV10", "starting_structure": "a calculated one from the Materials Project"}, "ground_state": {"method": "r²SCAN+rVV10", "program": "dft", "energy_above_hull_meV_per_atom": 0, "magnetic_order": "none"}, "notes_on_the_results": {"notes": ["The optical frequencies at Γ are without the shift of the longitudinal modes, which takes none above the highest.", "The zone's boundary is listed only where a wave doubles the cell. The softest mode there has 59% of its kinetic energy on La and 38% on Te, and moves the atoms mostly along b.", "The remaining notes are on the crystal's structure and ground state.", "Learned potentials relaxed some other structures of this formula and put them higher, and DFT didn't calculate them, so one may still be lower."]}, "run_times": {"this_property": ["r²SCAN+rVV10 single point, 132 runs: from 33 s (36 atoms, 32 k-points) to 3.6 min (72 atoms, 16 k-points) on 16 vCPUs (AMD EPYC), summing to 4.0 h.", "r²SCAN DFPT permittivity and Born charges with their ground state (36 atoms, 24 k-points, further k-points of its own for the field's response): 2.0 min on 16 vCPUs (AMD EPYC).", "phonopy, phonon spectrum and thermal properties from given force constants (36 atoms): 6 s on 4 vCPUs (AMD EPYC).", "phonopy, phonon density of states from given force constants (36 atoms): 2 s on 4 vCPUs (AMD EPYC).", "phonopy, phonon dispersion from given force constants (36 atoms): 2 s on 4 vCPUs (AMD EPYC).", "Together these used 65 vCPU-hours."]}}